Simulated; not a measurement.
{"formula": "Y8CSe3S3", "space_group": "R-3m", "property": "orbital make-up of the electronic states", "method": {"name": "r²SCAN, with Löwdin's projections of the states", "program": "our DFT code", "known_error": "In our tests on 61 crystals, our DFT code and VASP agreed within 0.05 eV on a centre and 1 point on a share nine times in ten, but another choice of orbitals often changes a share by 10 to 60% of itself, and typically moves a centre by 0.1 eV, or by 0.3 for an early metal's d and 0.7 for a metal's p."}, "notes": ["Our DFT code projects the states on free atoms' orbitals, made orthogonal by Löwdin's method, and our own script averages over energy, so counts and shares are approximate.", "A shell's centre is the mean energy of the middle 80% of its filled states, over all its element's atoms, and its marks are the means around their 10% and 90% points. Its count includes its share of the bonds, so a formally empty shell has one too.", "Energies are from the Fermi level, and states are counted down to −17 eV. A shell may have gaps between its marks, so its centre is a mean and needn't be a level. Weight in a distant band can pull a mark far out, and the centre too.", "Densities of states are of both spins, and are converged to about 5%, except beside narrow peaks and in dips. Those at the Fermi level are averaged over about 0.1 eV, so beside a steep edge they take in its tail.", "The rest of the states lies in shells that aren't named, such as most elements' outer s, or in no orbital, as between the atoms. Most metals' empty p shells aren't projected on, so their neighbours' counts and shares take in part of that weight.", "The d shell of Y is wide enough to take in part of the neighbours' states, so its weight in the filled states and at the Fermi level can be too high.", "These states are calculated without spin–orbit coupling, which would split Se 4p."], "structure": {"cell": {"a": 7.841, "c": 19.666}, "sites": [["Y", "6c", 0, 0, 0.2577], ["Y", "18h", 0.1538, 0.8462, 0.0719], ["C", "3a", 0, 0, 0], ["Se", "9d", 0.5, 0, 0.5], ["S", "9e", 0.5, 0, 0]], "relaxed_in": "r²SCAN", "starting_structure": "a calculated one from the Alexandria database"}, "values": {"filled_shells": {"Y 4d": {"electrons_per_atom": 2.1, "centre_eV": null, "lower_mark_eV": null, "upper_mark_eV": -0.3}, "C 2p": {"electrons_per_atom": 3.3, "centre_eV": -2.59, "lower_mark_eV": -2.7, "upper_mark_eV": -2.5}, "Se 4p": {"electrons_per_atom": 4.6, "centre_eV": -4.86, "lower_mark_eV": -6.1, "upper_mark_eV": -3.9}, "S 3p": {"electrons_per_atom": 4.6, "centre_eV": -5.48, "lower_mark_eV": -6.4, "upper_mark_eV": -4.5}}, "states_at_the_fermi_level_per_eV_per_atom": 0.43, "mean_states_per_eV_per_atom_in_ranges_from_the_fermi_level": {"−1.5 to 0 eV": 0.35, "−0.3 to 0 eV": 0.4, "0 to 0.3 eV": 0.35, "0 to 1.5 eV": 0.5}, "shares_at_the_fermi_level_percent": {"Y 4d": 86, "Se 4p": 3, "S 3p": 3, "C 2p": 1, "the rest": 8}, "states_at_the_fermi_level_per_eV_per_atom_of_its_element": {"Y 4d": 0.7, "C 2p": 0.048, "Se 4p": 0.069, "S 3p": 0.056}}, "ground_state": {"method": "r²SCAN", "program": "our DFT code", "energy_above_hull_meV_per_atom": 28, "magnetic_order": "none"}, "notes_on_the_results": {"notes": ["Part of Y 4d lies far down, among the s bands, which pull its lower mark down to −10.2 eV, and can pull its centre too, which comes out at −3.31 eV, so neither is given as a value.", "Within 1.5 eV of the Fermi level the density of states, per eV and atom and averaged over about 0.1 eV, is highest (0.82) at +1.40 eV. Within 1.5 eV of the Fermi level it is lowest (0.072) at the lower end of that range."]}, "run_times": {"this_property": ["Our DFT code, r²SCAN single point with density of states (15 atoms, 6×6×6 k-mesh, 10×10×10 k-mesh for the density of states): 34 s on 16 vCPUs (AMD EPYC)."]}}